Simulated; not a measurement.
{"formula": "Cs2Rb3TlI6", "space_group": "C2/m", "property": "orbital make-up of the electronic states", "method": {"name": "r²SCAN+rVV10, with Löwdin's projections of the states", "program": "our DFT code", "known_error": "In our tests on 61 crystals, our DFT code and VASP agreed within 0.05 eV on a centre and 1 point on a share nine times in ten, but another choice of orbitals often changes a share by 10 to 60% of itself, and typically moves a centre by 0.1 eV, or by 0.3 for an early metal's d and 0.7 for a metal's p."}, "notes": ["Our DFT code projects the states on free atoms' orbitals, made orthogonal by Löwdin's method, and our own script averages over energy, so counts and shares are approximate.", "A shell's centre is the mean energy of the middle 80% of its filled states, over all its element's atoms, and its marks are the means around their 10% and 90% points. Its count includes its share of the bonds, so a formally empty shell has one too.", "Energies are from the valence-band top, and states are counted down to −17 eV. A shell may have gaps between its marks, so its centre is a mean and needn't be a level. Weight in a distant band can pull a mark far out, and the centre too.", "The shares of the highest filled and the lowest empty state are means over any states that are degenerate with them. Those within 0.3 eV can differ, since a flatter band nearby can outweigh that state.", "The rest of the states lies in shells that aren't named, such as most elements' outer s, or in no orbital, as between the atoms. Most metals' empty p shells aren't projected on, so their neighbours' counts and shares take in part of that weight.", "The empty d shell of Cs isn't projected on, so the other atoms' shares take in part of that weight.", "These states are calculated without spin–orbit coupling, which would split Cs 5p, I 5p, Rb 4p and Tl 6p.", "The remaining notes are on the crystal's structure and ground state.", "Without spin–orbit coupling, the gap in r²SCAN+rVV10 of a halide of Tl or Pb is typically about 10% too narrow.", "With spin–orbit coupling a gap in r²SCAN+rVV10 is usually too narrow, so it needn't be nearer the real one than the gap without."], "values": {"filled_shells": {"Cs 5p": {"electrons_per_atom": 6.0, "centre_eV": -7.12, "lower_mark_eV": -7.2, "upper_mark_eV": -7.1}, "Rb 4p": {"electrons_per_atom": 6.0, "centre_eV": -9.7, "lower_mark_eV": -9.9, "upper_mark_eV": -9.6}, "Tl 6s": {"electrons_per_atom": 2.0, "centre_eV": -3.65, "lower_mark_eV": -4.1, "upper_mark_eV": -0.1}, "Tl 6p": {"electrons_per_atom": 0.9, "centre_eV": null, "lower_mark_eV": null, "upper_mark_eV": -0.8}, "I 5p": {"electrons_per_atom": 5.7, "centre_eV": -0.75, "lower_mark_eV": -1.2, "upper_mark_eV": -0.4}}, "shares_within_0.3_eV_of_the_valence_band_top_percent": {"I 5p": 81, "Tl 6s": 17, "the rest": 2}, "shares_within_0.3_eV_of_the_conduction_band_bottom_percent": {"Tl 6p": 69, "I 5p": 6, "the rest": 25}, "shares_of_the_highest_filled_state_percent": {"I 5p": 81, "Tl 6s": 17, "the rest": 1}, "shares_of_the_lowest_empty_state_percent": {"Tl 6p": 64, "I 5p": 4, "the rest": 32}}, "structure": {"cell": {"a": 22.73, "b": 5.2, "c": 10.459, "beta": 103.56}, "sites": [["Cs", "4i", 0.3356, 0, 0.1693], ["Rb", "2a", 0, 0, 0], ["Rb", "4i", 0.3311, 0, 0.6635], ["Tl", "2c", 0, 0, 0.5], ["I", "4i", 0.1622, 0, 0.5707], ["I", "4i", 0.1638, 0, 0.0931], ["I", "4i", 0.495, 0, 0.7373]], "relaxed_in": "r²SCAN+rVV10", "starting_structure": "a calculated one from the Alexandria database"}, "ground_state": {"method": "r²SCAN+rVV10", "program": "our DFT code", "energy_above_hull_meV_per_atom": 27, "magnetic_order": "none"}, "notes_on_the_results": {"notes": ["Part of Tl 6p lies far down, among the s bands, which pull its lower mark down to −11.0 eV, and can pull its centre too, which comes out at −2.24 eV, so neither is given as a value.", "The highest energy at which Cs 5p holds most of the states is −7.01 eV, and the next band begins 2.90 eV above that. The highest energy at which Rb 4p holds most of the states is −9.51 eV, and the next band begins 2.30 eV above that."]}, "run_times": {"this_property": ["Our DFT code, r²SCAN+rVV10 single point with density of states (12 atoms, 75 k-points, 726-point k-mesh for the density of states): 2.8 min on 16 vCPUs (Intel Xeon)."]}}